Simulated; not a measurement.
{"formula": "NaGaNpO5", "space_group": "C2/c", "property": "relaxed structure and formation energy", "method": {"name": "r²SCAN", "program": "dft", "known_error": "On compounds of Pa to Cm in our tests, with or without rVV10, it missed over 50 measured formation enthalpies by 0.07 to 0.08 eV per atom and 147 volumes by 2.2% on average."}, "notes": ["A learned potential took the relaxation's first steps, and DFT finished it. No distortion of lower symmetry was looked for, except any that an order of spins or orbitals brings, so the crystal may be unstable against one.", "The values with spin–orbit coupling rest on a further run, with no atom moved and the spins started along c. All the others leave it out. With Pa to Cm we haven't tested the coupling's effect on the formation energy against measurement, and it can differ much between functionals and between programs.", "The hull is built from a list of measured and predicted phases of these elements, in the same method. Most of those were relaxed by a learned potential and then loosely by DFT, which in a few left the potential's cell as it was.", "In our tests the cohesive energies of Th to Cm missed by up to 1 eV per atom.", "A label such as O1 counts that element's sites, in the structure's order.", "The formation energy is relative to bcc Na, α-Ga, α-Np and O₂ molecules.", "Our list of phases has no other structure of this formula, so none was compared.", "A partly filled 5f shell has several states in r²SCAN, and a calculation can end in one that is up to 0.1 eV per atom above the lowest, with another gap and another ranking of the magnetic orders.", "The moments on neptunium are the spins alone, without the orbital moment, which opposes the spin and is usually as large or larger. The real moments on neptunium, and their order, may be quite different, or they may vanish.", "Neptunium has no stable isotope, so this crystal is radioactive.", "Its gap is called direct or indirect in the zone of the magnetic cell, which is twice as large as the crystal's primitive cell and folds its bands. r²SCAN puts the filled 5f levels of neptunium too high and the empty ones too low, so the real gap may be much wider than r²SCAN's, as it was by 1.5 to 2 eV in our tests of three dioxides.", "With spin–orbit coupling a gap in r²SCAN is usually too narrow, so it needn't be nearer the real one than the gap without.", "r²SCAN can choose the wrong magnetic order, or give one to a crystal that really has none."], "caution": "Some of these results are doubtful; see the notes after them.", "structure": {"cell": {"a": 6.934, "b": 9.291, "c": 7.82, "beta": 114.96}, "sites": [["Na", "4e", 0, 0.3347, 0.25], ["Ga", "4e", 0, 0.6889, 0.25], ["Np", "4a", 0, 0, 0], ["O", "4e", 0, 0.0807, 0.25], ["O", "8f", 0.1122, 0.1969, 0.6229], ["O", "8f", 0.1939, 0.4361, 0.9168]], "relaxed_in": "r²SCAN", "before_relaxation": {"source": "a calculated one from the Alexandria database", "space_group": "C2/c", "cell": {"a": 7.114, "b": 9.38, "c": 7.931, "beta": 115.48}, "sites": [["Na", "4e", 0, 0.3312, 0.25], ["Ga", "4e", 0, 0.687, 0.25], ["Np", "4a", 0, 0, 0], ["O", "4e", 0, 0.0761, 0.25], ["O", "8f", 0.1028, 0.1997, 0.6167], ["O", "8f", 0.1966, 0.4399, 0.9101]]}}, "values": {"formation_energy_eV_per_atom": -2.538, "energy_above_hull_meV_per_atom": 67, "cohesive_energy_eV_per_atom": 5.35, "band_gap_eV": 1.91, "gap_is_direct": true, "least_direct_gap_eV": 1.91, "density_g_per_cm3": 5.96, "volume_Å3_per_atom": 14.27, "magnetic_order": "antiferromagnetic", "kind_of_order_is_decided_in_this_method": true, "net_moment_μB_per_formula_unit": 0.0, "formation_energy_with_spin_orbit_eV_per_atom": -2.576, "band_gap_with_spin_orbit_eV": 1.63, "dimensions_of_bonding": 3, "is_polar": false, "nearest_neighbours_Å": {"Ga–O": 1.84, "Np–O": 2.03, "Na–O": 2.36}, "neighbours": {"Na": "7 O (5 at 2.36 to 2.56 and 2 at 2.97 Å) [2 more O at 3.53 Å]", "Ga": "4 O at 1.84 Å [GaO₄ tetrahedron, angles 102 to 114°]", "Np": "6 O (2 at 2.03, 2 at 2.06 and 2 at 2.09 Å) [NpO₆ octahedron]", "O1": "2 Np at 2.09 Å (138° apart) and 1 Na at 2.36 Å", "O2": "1 Ga at 1.84 Å, 1 Np at 2.06 Å and 2 Na at 2.46 and 2.97 Å", "O3": "1 Ga at 1.84 Å, 1 Np at 2.03 Å and 1 Na at 2.56 Å"}, "shortest_distances_of_other_pairs_Å": {"Na–Ga": 3.29, "Ga–Np": 3.49, "Na–Np": 3.53, "Np–Np": 3.91}, "lowest_mixture_of_other_formulas": [{"formula": "Na2Np2O7", "space_group": "C2/m", "share_of_atoms": 0.688, "formation_energy_eV_per_atom": -2.841, "structure_is_by_analogy": true}, {"formula": "Ga2O3", "space_group": "C2/m", "share_of_atoms": 0.312, "formation_energy_eV_per_atom": -2.087, "structure_is_from": "the Materials Project"}], "energy_above_that_mixture_meV_per_atom": 67}, "notes_on_the_results": {"notes": ["Through its 7 O, Na shares edges with 2 Na, 1 Ga and 4 Np, and corners with 4 Ga. Through its 4 O, Ga shares an edge with 1 Na, and corners with 4 Na and 4 Np. Through its 6 O, Np shares edges with 4 Na, and corners with 4 Ga and 2 Np (Np–O–Np 138°).", "Its band edges weren't searched for again with spin–orbit coupling, so its gap with that may be too wide."]}, "run_times": {"relaxation_and_ground_state": ["The learned potential PET-OMat, first guess at the structure, which DFT may not use (16 atoms): 11 s on 4 vCPUs (Intel Xeon).", "r²SCAN single point, 5 runs (16 atoms): from 18 s (45 k-points, light settings) to 49 s (48 k-points, spin-polarised, light settings) on 4 vCPUs (Intel Xeon), summing to 3.3 min.", "r²SCAN single point, 17 runs (spin-polarised): from 10 s (16 atoms, 45 k-points, light settings) to 97 s (32 atoms, 24 k-points, light settings) on 16 vCPUs (Intel Xeon), summing to 11 min.", "r²SCAN relaxation (16 atoms, 45 k-points, spin-polarised, 9 steps): 96 s on 16 vCPUs (Intel Xeon).", "r²SCAN single point with band energies, 3 runs (32 atoms, spin-polarised): from 32 s (20 k-points, bands at 12 k-points) to 1.8 min (90 k-points, bands at 67 k-points) on 16 vCPUs (Intel Xeon), summing to 4.0 min.", "r²SCAN+SOC single point with band energies (32 atoms, 20 k-points, bands at 12 k-points): 6.2 min on 16 vCPUs (Intel Xeon).", "Together these used 6.3 vCPU-hours."]}}